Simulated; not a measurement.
{"formula": "C15H14N2OSe", "space_group": "P-1", "property": "band gap", "method": {"name": "HSE06, without phonons or spin–orbit coupling, but for the values that name the coupling", "program": "dft", "known_error": ""}, "notes": ["HSE06's band edges were sought on its k-mesh, at points where the ground state's bands lie at or near their edges, and where its own levels pointed to a narrower gap. So a place that symmetry doesn't fix is usually taken from those bands, and is only rough.", "Coordinates of k are in the reciprocal axes of the conventional cell."], "structure": {"cell": {"a": 7.895, "b": 8.839, "c": 9.656, "alpha": 96.37, "beta": 105.74, "gamma": 96.64}, "sites": [["C", "2i", 0.0134, 0.2067, 0.4425], ["C", "2i", 0.0482, 0.3262, 0.5606], ["C", "2i", 0.0943, 0.0132, 0.3094], ["C", "2i", 0.1245, 0.8417, 0.6835], ["C", "2i", 0.1462, 0.4496, 0.1908], ["C", "2i", 0.1822, 0.0538, 0.8949], ["C", "2i", 0.2078, 0.3493, 0.6657], ["C", "2i", 0.2861, 0.7758, 0.7371], ["C", "2i", 0.305, 0.1357, 0.5444], ["C", "2i", 0.3378, 0.7424, 0.8802], ["C", "2i", 0.3369, 0.2514, 0.6569], ["C", "2i", 0.3886, 0.7361, 0.645], ["C", "2i", 0.4102, 0.3635, 0.164], ["C", "2i", 0.487, 0.6736, 0.9284], ["C", "2i", 0.461, 0.3331, 0.3071], ["H", "2i", 0.0535, 0.6027, 0.4359], ["H", "2i", 0.0376, 0.5, 0.126], ["H", "2i", 0.095, 0.3391, 0.2166], ["H", "2i", 0.1477, 0.1696, 0.8955], ["H", "2i", 0.1618, 0.0078, 0.9907], ["H", "2i", 0.2122, 0.5294, 0.2911], ["H", "2i", 0.2367, 0.4415, 0.7564], ["H", "2i", 0.2594, 0.7684, 0.954], ["H", "2i", 0.3208, 0.0551, 0.897], ["H", "2i", 0.3518, 0.7625, 0.5344], ["H", "2i", 0.397, 0.0578, 0.5308], ["H", "2i", 0.3849, 0.3614, 0.3816], ["H", "2i", 0.4639, 0.2674, 0.7396], ["H", "2i", 0.4737, 0.354, 0.9621], ["O", "2i", 0.2649, 0.4287, 0.105], ["N", "2i", 0.0711, 0.9596, 0.7612], ["N", "2i", 0.1461, 0.115, 0.4364], ["Se", "2i", 0.2232, 0.8727, 0.2501]], "relaxed_in": "r²SCAN+rVV10", "starting_structure": "a measured one from the Crystallography Open Database"}, "values": {"band_gap_eV": 2.57, "gap_type": "indirect", "valence_top_at": "zone-boundary point k = (0, 0, 0.5)", "conduction_bottom_at": "zone-boundary point k = (0.5, −0.5, 0)", "least_direct_gap_eV": 2.64, "least_direct_gap_at": "near k = (0.39, −0.29, 0.11)", "band_gap_with_spin_orbit_eV": 2.56}, "ground_state": {"method": "r²SCAN+rVV10", "program": "dft", "energy_above_hull_meV_per_atom": 208, "band_gap_eV": 1.96, "magnetic_order": "none"}, "notes_on_the_results": {"notes": ["The gap with spin–orbit coupling is HSE06's, less the 0.01 eV that the coupling takes from the gap in r²SCAN on this structure.", "The remaining notes are on the crystal's structure and ground state.", "Its volume ends 5% smaller than in the measured structure from which it began. The calculation leaves out thermal and zero-point expansion."]}, "run_times": {"this_property": ["HSE06 single point with band energies (66 atoms, 18 k-points, bands at 7 k-points): 72 s on 32 vCPUs (Intel Xeon).", "r²SCAN single point, 2 runs (66 atoms): 13 s (18 k-points) and 23 s (72 k-points) on 16 vCPUs (Intel Xeon).", "r²SCAN single point with band energies, 2 runs (66 atoms, 18 k-points): 18 s (bands at 78 k-points) and 52 s (bands at 44 k-points) on 16 vCPUs.", "r²SCAN+SOC single point with band energies (66 atoms, 18 k-points, with a search for the band edges over many further k-points): 67 s on 16 vCPUs (Intel Xeon).", "Together these used 85 vCPU-minutes.", "Of these, the runs added for a study of the band edges with spin–orbit coupling (methods run: r²SCAN, r²SCAN+SOC) used 46 vCPU-minutes.", "A calculation may also rest on runs that weren't added for it."]}}